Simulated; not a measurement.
{"title": "A matched pair for the selective deposition of HfO₂: HfCpCl₃, with no inhibitor, on Cu(111) and on hydroxylated Si₃N₄", "precursor": "HfCpCl₃ [trichloro(cyclopentadienyl)hafnium]", "series": ["Selective deposition: each precursor, with no inhibitor, on two surfaces. The first is bare Cu(111), and the second is β-Si₃N₄(0001) with 6.0 OH and 6.0 NH per nm²", "Selective deposition: HfCpCl₃ [trichloro(cyclopentadienyl)hafnium], with no inhibitor, on two surfaces. The first is bare Cu(111), and the second is each member in turn"], "method": "Plane-wave PAW DFT, on periodic slabs. Learned potentials quenched any glass and proposed the poses and paths, and r²SCAN+rVV10 refined the lowest, so it gives the structures, bond lengths and charges. The other functionals' energies are single points on those structures, with hybrids only where the slab has a gap. A lower pose or path may exist, and only a few sorts of first reaction were searched.", "known_errors": "Such calculations failed our test of whether they predict a measured selectivity. A kinetic rule, which we fixed beforehand, turned their energies into a call of growth on one surface, on the other, or with no selectivity. It was right for 22 of 50 published cases (44%), where always saying “no selectivity” is right for 25. Of the 25 selective cases it got 6 and had 3 backwards, and it called 9 of the other 25 selective. Where all the functionals agreed it was right for 19 of 38. On 24 further cases it got 11, as does that same guess. This tests the slabs, the energies and that rule together, and says nothing of any one energy's accuracy. The simpler comparisons of rates that are given here weren't tested themselves, and neither they nor the methods' agreement should be read as a forecast of whether or where a film grows. Each surface is one small, ideal patch, which is taken to stay as it is. A rate is that of the most reactive site that was found, however scarce, so a face with few such sites can seem as reactive as one with many. Steps, grain boundaries, dirt, later reactions, the precursor's decomposition in the gas and the growth of nuclei are left out, so a ratio of first steps' rates isn't a film's selectivity. This method's transition states missed our check against measurements: r²SCAN+rVV10 put 18 of 19, mostly of small molecules on silicon and metals, lower against the gas than experiments do, and was off by 0.38 eV on average (76% of their mean size, or 3.7 decades in a rate at 250 °C), and rev-vdW-DF2 by 0.30 eV (59%). A second check judged r²SCAN+rVV10's mean errors by pass marks that we fixed beforehand. Its measurements are mostly of small molecules, and its desorptions mostly of weakly bound ones, near 200 K. The 55 free-energy barriers to desorption from metals were 22% off, mostly too high, which passes, but is no better than guessing one value for all (rev-vdW-DF2 was 30% off, mostly too low, and misses). Without Au and Ag r²SCAN+rVV10's error is 32%, which would miss. The 31 on bare oxides and graphite were 18% off, which passes (rev-vdW-DF2 was 29% off, and misses). The 20 prefactors of desorption were 1.5 decades off, mostly too high, which only just passes, but is no better than guessing one value for all. The 16 free-energy barriers to a first reaction on metals were 26% off, mostly too low, which misses (rev-vdW-DF2 was 26% off, mostly too low, and misses). The 14 free-energy barriers to a layer's decomposition on metals were 51% off, mostly too high, which misses, and is no better than guessing one value for all (rev-vdW-DF2 was 50% off, and misses). The worst was four times too high, in a perfect layer that left its fragments no free site, and 3 more layers gave no value. The 10 chances that a precursor reacts at a collision were 4.2 decades off, too high in 8, which misses, and is no better than guessing one value for all (rev-vdW-DF2 was 4.0 decades off, too high in 8, and misses). About half of those references are our estimates from the dose that saturates a face, whereas the calculation is for its best site. The 12 chances that H₂ or CH₄ reacts at a collision with a metal were 1.6 decades off, too high in 12, which passes (rev-vdW-DF2 was 1.0 decades off, too high in 10, and passes). The 43 full layers' densities were 27% off, which misses. On metals the outcome was right for 42 of 43 molecules that react on heating, and 18 of 27 that leave whole, which misses. Another 5 of its slowest cases hadn't ended. No rate was checked for a precursor of Mo, Ru or Hf, on a native oxide, or for any precursor on a layer. The hydroxylated Si₃N₄ slab isn't in its lowest form. The values here count from the slab as it was prepared, unless they say otherwise.", "definitions": "Energies are electronic ones, in eV, with no zero-point term. A binding energy, a top and a reaction energy count from the surface and the molecule apart, and are negative where they lie lower. A reaction's top is its highest saddle, or what stands in for one, and its products may lie higher still. Its barrier is that top above the whole molecule's bound state, as it's given. No barrier was searched between that state and the gas or a path's start, so the desorption barrier is taken as the binding's size. A reaction's values are those of the site where its path was followed, and its product may lie lower at another. A table of the fastest reaction's rates takes each method's own fastest at each temperature. A star marks what is bound to the surface, and ·H a molecule or ligand that has taken up a hydrogen.", "rates": {"about": "Rates are by transition-state theory, from each named method's energies on r²SCAN+rVV10's structures, with a value for each temperature. The spread is the range of the methods' logarithms. rev-vdW-DF2 and optB88-vdW are close kin, so their agreement shows little. Gases are ideal, with their translation, rigid rotation, symmetry number and spin. Calculated vibrations are r²SCAN+rVV10's harmonic ones, of the whole molecule and of the surface's light atoms that it engages. A small imaginary one counts as real, and any under 50 cm⁻¹ is raised to that. Estimated vibrations come from a rule of ours, which turns a gas's rigid motions into soft vibrations and is fitted to calculated ones, so their prefactors are only typical ones. On 919 calculated states, most of them outside that fit, it misses the free energy's thermal part by 12% on average (about 13-fold in a rate at 280 °C), and by far more with bulky ligands, so it's shifted to match a like calculated state where there is one. Every site is taken to cover 0.2 nm², to match the calculated one, to ignore its neighbours and to trap each molecule that strikes it while it's empty. Desorption follows from that by detailed balance. “At once” marks a constant over kT/h, about 10¹³ s⁻¹, where this theory fails and no spread is given. A reaction's rate is how fast an unreacted site is converted for good, if that were its only reaction. A product can fall back until its by-product leaves, or until a further step uses it up, which is assumed to take a second. Only the time that a site spends unreacted is counted, so a rate can exceed that step's. The rate includes the wait for a molecule, so it can't exceed the collisions, and methods that all reach that limit may still differ on the barrier. Tunnelling, other conformers and a weakly bound molecule's free gliding are left out, so the spread isn't the whole error. These are single steps on an ideal face, and not rates of growth.", "celsius": [150, 250, 350], "pressures_Pa": {"precursor": 10}}, "surfaces": {"Cu(111)": {"is": "bare Cu(111)", "work_function_eV": {"r²SCAN+rVV10": 4.93}}, "hydroxylated Si₃N₄": {"is": "β-Si₃N₄(0001) with 6.0 OH and 6.0 NH per nm²", "note": "The crystal's own narrow channels run straight through the slab, to its held back. Its lowest empty level lies at its back.", "slab's_band_edges_from_the_vacuum_eV": {"r²SCAN+rVV10": {"highest_filled": -6.61, "lowest_empty": -1.92}, "HSE06-D3(BJ)": {"highest_filled": -7.25, "lowest_empty": -2.17}}}}, "precursor_on_the_clean_surfaces": {"Cu(111)": {"cell": "0.88 nm², 64 atoms before the gas, 4×4 k-points and 510 eV", "whole_molecule": {"held_by": "2 bonds between its Hf and the face's Cu and 4 bonds between its Cl and the face's Cu", "shortest_distances_Å": {"its Hf to the face's Cu": 2.65, "its Cl to the face's Cu": 2.46}, "its_most_stretched_bond": "Hf–Cl, by 10%", "bader_charge_of_the_bound_molecule_e": -0.16, "binding_energy_eV": {"r²SCAN+rVV10": -1.17, "rev-vdW-DF2": -0.66, "optB88-vdW": -0.73, "spread": "0.51 eV (44%)"}, "vibrations": "calculated", "desorption": {"log10_prefactor_per_second_at_250_C": 17.7, "log10_rate_constant_per_second": {"r²SCAN+rVV10": [5.0, 7.5, 9.1], "rev-vdW-DF2": [11.0, 12.3, "at once"], "optB88-vdW": [10.2, 11.7, 12.6], "spread": [6.0, 4.8, null]}}}, "fastest_reaction_by_r²SCAN+rVV10_at_250_C": {"equation": "HfCpCl₃ → Hf(C₅H₅)Cl₂* + Cl*", "doubts": ["Some of these results are doubtful; see the notes after them."], "sort": "scission of its Hf–Cl bond", "lengths_at_its_top_Å": {"Hf–Cl, parting": 2.96}, "bader_charge_of_the_gas's_atoms_at_its_end_e": -0.2, "barrier_eV": {"r²SCAN+rVV10": 0.08, "rev-vdW-DF2": 0.09, "optB88-vdW": 0.09, "spread": "0.01 eV"}, "top_eV": {"r²SCAN+rVV10": -1.09, "rev-vdW-DF2": -0.57, "optB88-vdW": -0.64, "spread": "0.52 eV (48%)"}, "reaction_energy_eV": {"r²SCAN+rVV10": -1.33, "rev-vdW-DF2": -0.76, "optB88-vdW": -0.83, "spread": "0.57 eV (43%)"}, "vibrations": "calculated", "log10_prefactor_per_second_at_250_C": 12.6, "notes_on_the_results": {"doubts": ["By r²SCAN+rVV10 at 250 °C its product mostly falls back, so its rate rests on the assumed further step, and would be higher if that is quicker, as when its parts move apart on the metal or one of them desorbs."]}}, "log10_rate_of_the_fastest_reaction_per_site_per_second": {"r²SCAN+rVV10": [1.2, -1.6, -3.5], "rev-vdW-DF2": [-5.5, -7.1, -8.1], "optB88-vdW": [-4.8, -6.5, -7.6], "spread": [6.7, 5.5, 4.6]}, "other_reactions": [{"equation": "HfCpCl₃ → HfCl₃* + C₅H₅*", "r²SCAN+rVV10": {"top_eV": -0.15, "reaction_energy_eV": -1.06}, "notes_on_the_results": {"doubts": ["At 250 °C its product mostly falls back."]}}]}, "hydroxylated Si₃N₄": {"cell": "1.50 nm², 150 atoms before the gas, 1×1 k-points and 540 eV", "doubts": ["Some of these results are doubtful; see the notes after them."], "whole_molecule": {"held_by": "1 bond between its Hf and the face's O and 5 hydrogen bonds between its Cl and the face's H", "shortest_distances_Å": {"its Hf to the face's O": 2.02, "its Cl to the face's H": 2.02}, "its_most_stretched_bond": "Hf–Cl, by 10%", "bader_charge_of_the_bound_molecule_e": -0.06, "binding_energy_eV": {"r²SCAN+rVV10": -1.19, "rev-vdW-DF2": -0.98, "optB88-vdW": -1.25, "HSE06-D3(BJ)": -1.31, "ωB97M-V": -1.33, "spread": "0.35 eV (29%)"}, "vibrations": "calculated", "desorption": {"log10_prefactor_per_second_at_250_C": 18.8, "log10_rate_constant_per_second": {"r²SCAN+rVV10": [5.7, 8.2, 9.9], "rev-vdW-DF2": [8.2, 10.3, 11.6], "optB88-vdW": [5.0, 7.6, 9.4], "HSE06-D3(BJ)": [4.3, 7.1, 8.9], "ωB97M-V": [4.1, 6.9, 8.8], "spread": [4.1, 3.4, 2.8]}}}, "fastest_reaction_by_r²SCAN+rVV10_at_250_C": {"equation": "O–H* + HfCpCl₃ → O–Hf(C₅H₅)Cl₂* + HCl", "sort": "exchange of its Cl with the face's O–H", "lengths_at_its_top_Å": {"O–H, parting": 1.45, "H–Cl, forming": 1.39, "Hf–O, forming": 2.03}, "barrier_eV": {"r²SCAN+rVV10": 1.1, "rev-vdW-DF2": 1.04, "optB88-vdW": 1.06, "HSE06-D3(BJ)": 1.13, "ωB97M-V": 1.17, "spread": "0.13 eV (12%)"}, "top_eV": {"r²SCAN+rVV10": -0.08, "rev-vdW-DF2": 0.06, "optB88-vdW": -0.19, "HSE06-D3(BJ)": -0.18, "ωB97M-V": -0.16, "spread": "0.25 eV"}, "reaction_energy_with_the_by_product_in_the_gas_eV": {"r²SCAN+rVV10": -0.23, "rev-vdW-DF2": -0.16, "optB88-vdW": -0.38, "HSE06-D3(BJ)": -0.39, "ωB97M-V": -0.39, "spread": "0.23 eV (100%)"}, "desorption_barrier_of_the_by_product_eV": "The products lie under 0.1 eV higher apart than where the path ended, which may be a strained state.", "vibrations": "calculated", "log10_prefactor_per_second_at_250_C": 13.1}, "log10_rate_of_the_fastest_reaction_per_site_per_second": {"r²SCAN+rVV10": [-0.5, -0.7, -0.9], "rev-vdW-DF2": [-2.2, -2.2, -2.1], "optB88-vdW": [0.7, 0.3, -0.1], "HSE06-D3(BJ)": [0.5, 0.2, -0.1], "ωB97M-V": [0.1, 0.0, -0.3], "spread": [2.9, 2.5, 2.0]}, "other_reactions": [{"equation": "O–H* + HfCpCl₃ → O–HfCl₃* + CpH", "r²SCAN+rVV10": {"top_eV": 0.52, "reaction_energy_with_the_by_product_in_the_gas_eV": 0.12}}], "notes_on_the_results": {"doubts": ["One of the face's protons moved to, or well towards, another atom under the bound molecule. The binding includes that, and no barrier to it was searched for."]}}}, "comparison": {"about": "These are calculated steps on ideal slabs, and no forecast of whether or where a film grows, even where the methods agree. A rule that we built on such steps called 22 of 50 published cases of selective deposition rightly (44%), where always saying “no selectivity” gets 25. What follows comes from the same states as the rates above. The precursor's uptake is how often an empty site gains it for at least a second. Where the bound molecule stays that long, every collision is assumed to count, less any that a calculated saddle before that state turns back. Otherwise it's the collisions times the chance of its likeliest reaction that leaves its central atom there. It has a range where a product can fall back or carry that atom off, or where the whole molecule, if it ignored its neighbours, would fill most sites but leaves within a second, as the further step that uses that state up takes a second or no time. Where r²SCAN+rVV10 has a by-product leave within that second, its calculated exit is the further step, and gives no range.", "log10_of_the_precursor's_uptake_on_Cu(111)_over_that_on_hydroxylated Si₃N₄": {"r²SCAN+rVV10": ["1.7 to 4.6", "-0.9 to 4.8", "-2.7 to 4.9"], "rev-vdW-DF2": ["-3.3 to 6.2", "-4.9 to 5.6", "-6.0 to 4.9"], "optB88-vdW": ["-5.6 to 3.3", "-6.8 to 3.6", "-7.6 to 3.3"], "spread": [7.3, 5.9, 4.9]}, "at_250_C": "By r²SCAN+rVV10, on Cu(111) the precursor is taken up by reacting (HfCpCl₃ → Hf(C₅H₅)Cl₂* + Cl*), at about 10^-2 s⁻¹, or at about 10^4 s⁻¹ if that product, which can fall back, is used up at once. On hydroxylated Si₃N₄ the precursor is taken up by reacting (O–H* + HfCpCl₃ → O–Hf(C₅H₅)Cl₂* + HCl), at about 10^-1 s⁻¹. Its calculated uptake is left undecided between the two by all 3 methods."}, "run_times": {"about": "Measured hours of all the calculations that this pair draws on, most of which other records share. A card is a GPU.", "programs": ["dft", "dft", "PET-MAD-S 1.6.0", "dft-python", "simple-dftd3 1.7"], "r²SCAN+rVV10": {"core_hours": 389.29}, "rev-vdW-DF2": {"core_hours": 20.31}, "optB88-vdW": {"core_hours": 19.77}, "HSE06-D3(BJ)": {"core_hours": 8.26, "card_hours": 0.01}, "ωB97M-V": {"core_hours": 99.85, "card_hours": 0.02}, "searches, and other runs": {"core_hours": 458.81, "card_hours": 0.17}}}